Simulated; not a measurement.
{"formula": "Zr2Au3", "space_group": "P4/nmm", "property": "electric field gradients and quadrupole couplings", "method": {"name": "r²SCAN", "program": "dft", "known_error": "These runs use the DFT code's usual PAW data, as the ground state did."}, "notes": ["The gradients are for atoms at rest. Vzz is the tensor's principal value of largest size. A coupling is the size of eQVzz/h, for the isotope's tabulated quadrupole moment Q (Stone, IAEA, INDC(NDS)-0833, 2021). A site's number counts its element's sites in the structure's order.", "Spin–orbit coupling is left out, which can move the gradients at and beside Au. In our tests it moved some heavy elements' by next to nothing, and Bi's in Bi₂Se₃ by over half.", "The gradients are those of the magnetic state, whose order, uneven filling of the orbitals or slight distortion can give a site a gradient or an asymmetry that the structure's symmetry forbids. Where it makes a site's atoms differ, the largest is given. An NQR line leaves out the hyperfine field of that order, which would split it."], "caution": "Some of these results are doubtful; see the notes after them.", "structure": {"origin_choice": 2, "cell": {"a": 3.56, "c": 15.168}, "sites": [["Zr", "2c", 0.25, 0.25, 0.0629], ["Zr", "2c", 0.25, 0.25, 0.6464], ["Au", "2c", 0.25, 0.25, 0.258], ["Au", "2c", 0.25, 0.25, 0.4526], ["Au", "2c", 0.25, 0.25, 0.8432]], "relaxed_in": "r²SCAN", "starting_structure": "a calculated one, made by putting other elements into a structure from the Materials Project or the Crystallography Open Database and relaxing it with the learned potential PET-OMat"}, "values": {"sites": {"Zr1": {"Vzz_1e21_V_per_m2": 3.97, "asymmetry": 0.0, "isotope": "91Zr", "quadrupole_coupling_size_MHz": 16.9, "highest_NQR_line_MHz": 5.07}, "Zr2": {"Vzz_1e21_V_per_m2": -0.04, "asymmetry": 0.0, "isotope": "91Zr", "quadrupole_coupling_size_MHz": 0.172, "highest_NQR_line_MHz": 0.052}, "Au1": {"Vzz_1e21_V_per_m2": -2.89, "asymmetry": 0.0, "Vzz_axis": "along c (along its bonds to Au and Zr)", "isotope": "197Au", "quadrupole_coupling_size_MHz": 38.2, "highest_NQR_line_MHz": 19.1}, "Au2": {"Vzz_1e21_V_per_m2": -5.05, "asymmetry": 0.0, "Vzz_axis": "along c (along its bonds to Au and Zr)", "isotope": "197Au", "quadrupole_coupling_size_MHz": 66.8, "highest_NQR_line_MHz": 33.4}, "Au3": {"Vzz_1e21_V_per_m2": -18.3, "asymmetry": 0.0, "Vzz_axis": "along c (towards a neighbouring Zr)", "isotope": "197Au", "quadrupole_coupling_size_MHz": 242, "highest_NQR_line_MHz": 121}}}, "ground_state": {"method": "r²SCAN", "program": "dft", "energy_above_hull_meV_per_atom": 20, "magnetic_order": "ferromagnetic", "kind_of_order_is_decided_in_this_method": false}, "notes_on_the_results": {"notes": ["By Löwdin's projections in the DFT code, Au1's d orbitals hold 9.58 electrons, and dxy + dx²−y² − (dxz + dyz)/2 − dz² is +0.03, with z along the axis of Vzz; Au2's d orbitals hold 9.58 electrons, and dxy + dx²−y² − (dxz + dyz)/2 − dz² is +0.04, with z along the axis of Vzz; Au3's d orbitals hold 9.57 electrons, and dxy + dx²−y² − (dxz + dyz)/2 − dz² is +0.04, with z along the axis of Vzz. These counts move charge from anions to cations, so they compare only between sites with like neighbours, and to about 0.03 electron. A positive imbalance makes Vzz more positive, but uneven p orbitals, which aren't counted, often outweigh it.", "The gradient at Au1, Au2 and Au3 is less sure than the known error says. Those of linear gold(I) were 11 to 38% too small, and those of square-planar gold(III) up to 1.9 mm/s off, most of all where the measured one is near zero.", "At Zr1 and Zr2, a coarser mesh of k-points may change the gradient by up to a quarter, or by 0.04 × 10²¹ V/m² where it is small.", "The remaining notes are on the crystal's structure and ground state.", "The magnetic order is undecided, since the lowest states are too close to rank with confidence. DFT often gives a metal weak moments that the real one lacks, so this one's may not be real."]}, "run_times": {"this_property": ["r²SCAN single point with electric field gradients (10 atoms, 2,048 k-points, spin-polarised): 1.9 min on 16 vCPUs (Intel Xeon).", "r²SCAN single point with electric field gradients on a coarser k-mesh as a check (10 atoms, 972 k-points, spin-polarised): 3.9 min on 4 vCPUs (Intel Xeon).", "r²SCAN single point (10 atoms, 484 k-points, spin-polarised): 37 s on 16 vCPUs (AMD EPYC).", "Together these used 56 vCPU-minutes."]}}